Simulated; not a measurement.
{"material": "amorphous Si₆₆Al₂₆Ba₈ oxynitride with 34% N", "nominal_atomic_percent": {"Al": 10.28, "Ba": 3.16, "N": 20.56, "O": 39.91, "Si": 26.09}, "how_its_cells_were_made": "The learned potential PET-MAD-S 1.6 cooled 6 melts of about 98 atoms (starting temperature 3700 to 4300 K) at 82 to 95 K/ps, with its pressure corrected to DFT's, to 45% of their starting temperature, and then to 300 K in a few ps. VASP, in r²SCAN+rVV10 without spin, then relaxed each glass's atoms and volume at 0 K. Springs kept the hot anions from pairing. So fast a quench leaves more disorder than a real glass has, and the composition may really crystallise or unmix.", "cells": 6, "density": {"method": "The volume that VASP's r²SCAN+rVV10 gave after the learned potential's quench.", "known_error": "It was 4% from the measured density (root mean square) in 45 oxide glasses and dense films.", "g_per_cm3": 3.0}, "thermal_conductivity": {"method": "Calculated by the harmonic theory of Allen and Feldman, in r²SCAN+rVV10 without spin, by our plane-wave PAW DFT code. That relaxed each cell's atoms again at its volume, to 0.003 eV/Å, and found its force constants by perturbation theory, at 500 eV and Γ. They were interpolated to 4×4×4 wavevectors, with the long-ranged forces of the Born charges. A mode's diffusivity sums its couplings to the others by the heat flux, and we gave that sum's delta function a Gaussian's standard deviation of 1.5 to 1.6 meV, which is four spacings of the lower half of the modes. The modes have Bose–Einstein statistics, and the structure is frozen at every temperature. Anharmonicity, the long free paths of sound waves, any electrons' heat and a film's interfaces are left out.", "known_error": "It usually reads low, and it failed its check on films. For about 55 bulk oxide glasses at room temperature, it gave a median 0.8 of the measured value, and 0.65 to 1.1 for eight in ten. About a quarter of those were measured as diffusivities, which we multiplied by our own heat capacities. For 19 oxide and nitride films the median was 0.8 too, but that range was 0.5 to 1.6, and it predicted the changes between one laboratory's films no better than assuming none. In–Zn and In–Ga–Zn oxides read 0.45 to 0.75, and no oxide of Hf or Zr could be checked. Other temperatures are nearly unchecked, and the cold values can be much lower still, as Si₃N₄'s was at 100 K.", "numerical_tests": "In tests on three to fourteen oxide cells each, other k-points, a higher cutoff or HSE06 moved the value at 300 K by under 2%. Twice the atoms moved Al₂O₃'s by 2%, and SiO₂'s by −1 ± 8%. VASP's force constants, with our own sum, agreed within 3% in two cells.", "at_300_k_w_per_m_k": 0.952, "its_standard_error_over_the_cells": 0.03, "by_cell_at_300_k_w_per_m_k": {"1": 0.971, "2": 0.999, "3": 1.01, "4": 0.854, "5": 0.881, "6": 0.995}, "thermal_diffusivity_at_300_k_mm2_per_s": 0.495, "by_temperature_w_per_m_k": {"100 K": 0.396, "150 K": 0.602, "200 K": 0.754, "250 K": 0.867, "300 K": 0.952, "400 K": 1.07, "500 K": 1.14, "600 K": 1.18}}, "minimum_thermal_conductivity": {"method": "Cahill and Pohl's formula, for comparison, with the speeds of sound from Voigt's averages of VASP's r²SCAN+rVV10 elastic constants. For those a learned potential proposed how the ions follow a strain.", "known_error": "For about 75 oxides and nitrides, the value at 300 K was a median 1.0 times the measured one, and 0.7 to 1.6 for eight in ten. Such cells' Young's moduli average about a fifth under the measured ones, so the speeds are probably a tenth low.", "longitudinal_and_transverse_speeds_km_per_s": [6.86, 3.91], "at_300_k_w_per_m_k": 1.2, "at_high_temperature_w_per_m_k": 1.5}, "thermodynamics": {"method": "Our harmonic sums over the same r²SCAN+rVV10 modes of our DFT code, at constant volume.", "known_error": "They weren't checked against measurements. They leave out anharmonicity, expansion, the glass transition and the configurational entropy.", "heat_capacity_j_per_g_k": {"100 K": 0.211, "150 K": 0.344, "200 K": 0.461, "250 K": 0.559, "300 K": 0.641, "400 K": 0.763, "500 K": 0.844, "600 K": 0.897}, "vibrational_entropy_at_300_k_j_per_k_and_mole_of_atoms": 13.7, "zero_point_energy_mev_per_atom": 99.8}, "vibrations": {"method": "Our sums over the same harmonic r²SCAN+rVV10 modes and Allen–Feldman diffusivities of our DFT code, with the cells pooled. A participation ratio is 1 where all atoms share a mode's energy equally.", "known_error": "They weren't checked against measurements. In four cells of various glasses, VASP's wavenumbers agreed within about 5 cm⁻¹ (root mean square). So small a cell describes the lowest band poorly, and overstates a localised mode's participation ratio.", "columns": ["per cent of the modes", "their mean diffusivity in mm²/s", "per cent of the conductivity at 300 K", "their mean participation ratio at Γ", "per cent of the infrared intensity at Γ, by the Born charges of every cell"], "by_wavenumber_per_cm": {"0 to 100": [5.0, 0.666, 11.0, 0.1, 0.5], "100 to 200": [10.7, 0.673, 22.9, 0.44, 1.0], "200 to 300": [12.6, 0.609, 22.7, 0.46, 2.2], "300 to 400": [13.2, 0.524, 18.4, 0.48, 4.4], "400 to 500": [11.2, 0.407, 10.5, 0.46, 7.1], "500 to 600": [7.8, 0.364, 5.5, 0.38, 6.9], "600 to 700": [7.7, 0.311, 3.8, 0.33, 8.1], "700 to 800": [7.5, 0.208, 2.0, 0.27, 11.2], "800 to 900": [6.8, 0.18, 1.2, 0.2, 17.3], "900 to 1000": [6.1, 0.187, 0.8, 0.16, 17.8], "1000 to 1100": [6.8, 0.215, 0.8, 0.17, 14.1], "1100 to 1200": [3.6, 0.226, 0.3, 0.09, 7.2], "1200 to 1300": [0.8, 0.089, 0.0, 0.03, 1.6], "1300 to 1400": [0.1, 0.096, 0.0, 0.03, 0.5]}}, "dielectric_response": {"method": "Perturbation theory in r²SCAN+rVV10 by our DFT code, on a shifted 2×2×2 mesh, with the ions' part from the harmonic modes at Γ. One soft mode can dominate that part in a cell, so these are medians over every cell.", "known_error": "These weren't themselves checked against measurements. In 356 oxide cells both constants were a median 2% above those of a method in VASP, whose static constant erred by about 25% against measured oxides. That one was 1.6 to 1.8 times too high for five of nine films with much La or Zr, and only 0.4 to 0.6 of the four highest measured constants, those of Nb₂O₅, SrTa₂O₆, LaLuO₃ and a bismuth borate.", "electronic_dielectric_constant": 2.94, "static_dielectric_constant": 7.33, "mean_born_charges_e": {"Al": 2.69, "Ba": 2.69, "N": -2.16, "O": -1.84, "Si": 3.13}}, "run_times": ["r²SCAN+rVV10 relaxation, perturbation theory with a field and Allen–Feldman sums in our DFT code, 6 runs (96 to 101 atoms): 358 to 393 s each on 16 vCPUs (AMD EPYC)."]}